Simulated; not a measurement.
{"formula": "Tl3Sc2USe6", "space_group": "C2/m", "property": "magnetic ground state among collinear orders", "method": {"name": "r²SCAN+rVV10", "program": "dft", "known_error": "On compounds of Ce, Yb and the actinides in our tests, it told rightly whether a magnet has a net moment or is an antiferromagnet in 29 of 41, and gave moments to 30 of 43 that have no magnetic order. Its competing phases and elements may have used any of our builds. Put on one zero, their energies agreed within 0.13 meV per atom in nine of ten, but about one magnetic run in fifty ended in another state."}, "notes": ["The moments are spins alone, and a site's is that within a sphere whose radius is about 0.4 of its atom's shortest bond.", "The values with spin–orbit coupling rest on a further run, with no atom moved and the spins started along c. All the others leave it out. A small change in an actinide's spin doesn't show that the coupling matters little.", "A partly filled 5f shell has several states in r²SCAN, and a calculation can end in one that is up to 0.1 eV per atom above the lowest, with another gap and another ranking of the magnetic orders.", "The moments on uranium are the spins alone, without the orbital moment, which opposes the spin and is usually as large or larger. The real moments on uranium, and their order, may be quite different, or they may vanish.", "r²SCAN puts the filled 5f levels of uranium too high and the empty ones too low, so the real gap may be much wider than r²SCAN's.", "With spin–orbit coupling a gap in r²SCAN+rVV10 is usually too narrow, so it needn't be nearer the real one than the gap without.", "The nearest spins form triangles, whose three spins can't all be opposed. So a non-collinear order, which this search leaves out, may be lower."], "caution": "Some of these results are doubtful; see the notes after them.", "structure": {"cell": {"a": 6.99, "b": 12.079, "c": 8.049, "beta": 106.78}, "sites": [["Tl", "2a", 0, 0, 0], ["Tl", "4g", 0, 0.3385, 0], ["Sc", "4h", 0, 0.167, 0.5], ["U", "2d", 0, 0.5, 0.5], ["Se", "4i", 0.2138, 0, 0.6975], ["Se", "8j", 0.2432, 0.3241, 0.7022]], "relaxed_in": "r²SCAN+rVV10", "starting_structure": "a calculated one from the Alexandria database"}, "values": {"magnetic_order": "antiferromagnetic", "kind_of_order_is_decided_in_this_method": true, "net_moment_μB_per_formula_unit": 0.0, "site_moments_μB": {"U": [2.53, -2.53]}, "with_spin_orbit": {"sizes_of_spin_moments_μB": {"U": 2.37}}, "without_it_on_the_same_k_points": {"sizes_of_spin_moments_μB": {"U": 2.54}}, "list_of_orders": [{"order": "the ground state's order (spins opposed in 2/3 of the U–U pairs at 6.98 Å and all at 8.05 Å)", "energy_meV_per_magnetic_atom": -5.2}, {"order": "spins opposed in 2/3 of the U–U pairs at 6.98 Å and none at 8.05 Å", "energy_meV_per_magnetic_atom": -3.0}, {"order": "spins opposed in none of the U–U pairs at 6.98 Å and all at 8.05 Å", "energy_meV_per_magnetic_atom": -1.3}, {"order": "parallel spins", "energy_meV_per_magnetic_atom": 0}]}, "ground_state": {"method": "r²SCAN+rVV10", "program": "dft", "energy_above_hull_meV_per_atom": 15}, "notes_on_the_results": {"notes": ["By their coarse meshes of k-points, the list's energies can be several meV off.", "Spins are opposed in 2/3 of the U–U pairs at 6.98 Å and in all at 8.05 Å. The spins form alternating (1 1 −1) layers, 5.4 Å apart. With its spins parallel, the net moment is 3.00 μB per formula unit, which counts the spin outside the spheres too.", "This is the lowest state found from seven collinear starts. The list's distances and energies, per U, are from rougher runs with fewer k-points, on the structure relaxed from parallel spins. With the full k-points, and relaxed only where that promised a gain, this state lies 1.0 meV per U below parallel spins. Relaxing this order promised next to no gain, so its structure is the one to which the parallel start relaxed. The list leaves out the state without moments, which lies at +1769.", "The ground state's band edges weren't searched for again with spin–orbit coupling, so its gap with that may be too wide."]}}